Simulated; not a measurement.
{"formula": "K3MgTi7O16", "space_group": "P1", "property": "relaxed structure and formation energy", "method": {"name": "r²SCAN+U (U = 1.4 eV on Ti)", "program": "dft", "known_error": "On oxides and halides with a U in our tests, it missed measured formation enthalpies by 0.03 eV per atom and volumes by 1% on average. Its competing phases and elements may have used any of our builds. Put on one zero, their energies agreed within 0.13 meV per atom in nine of ten, but about one magnetic run in fifty ended in another state."}, "notes": ["A learned potential took the relaxation's first steps, and DFT finished it. No distortion of lower symmetry was looked for, except any that an order of spins or orbitals brings, so the crystal may be unstable against one.", "The hull is built from a list of measured and predicted phases of these elements, in the same method. Most of those were relaxed by a learned potential and then loosely by DFT, which in a few left the potential's cell as it was.", "The energies of the metals with a U, and of O₂, F₂ and Cl₂, each have a shift that is fitted to measured formation enthalpies.", "A label such as K1 counts that element's sites, in the structure's order.", "The formation energy is relative to bcc K, hcp Mg, Ti's fitted energy and O₂'s fitted energy.", "In our tests on six oxides and oxyhalides of Ti or V with one d electron, the gap in r²SCAN with a U was 0.1 to 0.7 eV too narrow in three, but about 0.8 too wide in the three whose measured gaps are only 0.1 to 0.2 eV.", "r²SCAN+U can choose the wrong magnetic order, or give one to a crystal that really has none.", "A U can give moments to a compound with one d electron that really has none, as it does the metal SrVO₃, and VO₂, whose ions really pair."], "caution": "Some of these results are doubtful; see the notes after them.", "values": {"formation_energy_eV_per_atom": -3.109, "energy_above_hull_meV_per_atom": 0, "band_gap_eV": 0.77, "gap_is_direct": false, "least_direct_gap_eV": 0.83, "density_g_per_cm3": 3.37, "volume_Å3_per_atom": 13.36, "magnetic_order": "ferromagnetic", "kind_of_order_is_decided_in_this_method": false, "net_moment_μB_per_formula_unit": 1.0, "dimensions_of_bonding": 3, "is_polar": true, "nearest_neighbours_Å": {"Ti–O": 1.75, "Mg–O": 2.03, "K–O": 2.7}, "neighbours": {"K1 and K2": "6 O at 2.70 to 3.08 Å [1 more O at 3.28 to 3.36 Å]", "K3": "8 O (4 at 2.70 to 2.76 and 4 at 3.11 to 3.41 Å) [2 more O at 3.53 to 3.62 Å]", "Mg": "6 O at 2.03 to 2.18 Å [MgO₆ octahedron, angles 78 to 105°]", "Ti1, Ti4, Ti5, Ti6 and Ti7": "6 O at 1.75 to 2.30 Å [TiO₆ octahedron, uneven bonds, angles 76 to 105°]", "Ti2": "6 O at 1.93 to 2.12 Å [TiO₆ octahedron, uneven bonds, angles 78 to 106°]", "Ti3": "6 O at 1.86 to 2.15 Å [TiO₆ octahedron, uneven bonds, angles 78 to 104°]", "O1 and O9": "3 Ti at 1.93 to 2.13 Å and 1 Mg at 2.04 to 2.05 Å", "O2, O6 and O15": "2 Ti at 1.84 to 1.93 Å (104 to 109° apart) and 2 K at 2.70 to 2.90 Å", "O3": "2 Ti at 1.79 and 2.05 Å (102° apart) and 3 K (1 at 2.77, 1 at 3.08 and 1 at 3.11 Å)", "O4, O8 and O13": "4 Ti at 1.91 to 2.30 Å", "O5": "4 Ti (2 at 2.00, 1 at 2.12 and 1 at 2.15 Å)", "O7": "2 Ti at 1.86 and 1.90 Å (108° apart) and 2 K at 2.70 and 3.02 Å", "O10": "1 Ti at 1.75 Å, 1 Mg at 2.03 Å and 2 K at 2.71 and 2.81 Å", "O11": "2 Ti at 1.87 and 1.89 Å (105° apart) and 3 K (1 at 2.78, 1 at 3.07 and 1 at 3.26 Å)", "O12 and O16": "3 Ti at 1.93 to 2.10 Å and 1 Mg at 2.14 to 2.18 Å", "O14": "1 Ti at 1.75 Å, 1 Mg at 2.05 Å and 3 K (1 at 2.70, 1 at 2.93 and 1 at 3.35 Å)"}, "shortest_distances_of_other_pairs_Å": {"Mg–Ti": 2.92, "Ti–Ti": 2.98, "K–Mg": 3.32, "K–Ti": 3.39, "K–K": 3.87}, "lowest_mixture_of_other_formulas": [{"formula": "K3Ti8O17", "space_group": "Cm", "share_of_atoms": 0.691, "formation_energy_eV_per_atom": -3.14, "structure_is_from": "the Materials Project"}, {"formula": "K2Ti3O7", "space_group": "P2_1/m", "share_of_atoms": 0.148, "formation_energy_eV_per_atom": -3.028, "structure_is_by_analogy": true}, {"formula": "KTi2O4", "space_group": "Pmmn", "share_of_atoms": 0.086, "formation_energy_eV_per_atom": -3.006, "structure_is_by_analogy": true}, {"formula": "MgO", "space_group": "Fm-3m", "share_of_atoms": 0.074, "formation_energy_eV_per_atom": -3.047, "structure_is_from": "the Materials Project"}], "energy_above_that_mixture_meV_per_atom": -4}, "structure": {"cell": {"a": 7.109, "b": 7.113, "c": 8.098, "alpha": 98, "beta": 97.01, "gamma": 114.78}, "sites": [["K", "1a", 0, 0, 0], ["K", "1a", 0.354, 0.6679, 1.0368], ["K", "1a", 0.6814, 0.3274, 0.0097], ["Mg", "1a", 0.6943, 0.9908, 0.3865], ["Ti", "1a", -0.0672, 0.7411, 0.3774], ["Ti", "1a", 0.1324, 0.1768, 0.6428], ["Ti", "1a", 0.1939, 0.4899, 0.3922], ["Ti", "1a", 0.3841, 0.9312, 0.6451], ["Ti", "1a", 0.4454, 0.2319, 0.3781], ["Ti", "1a", 0.6318, 0.6814, 0.6421], ["Ti", "1a", 0.8858, 0.4286, 0.6501], ["O", "1a", -0.0325, 0.2654, 0.461], ["O", "1a", 0.0367, 0.5755, 0.2468], ["O", "1a", 0.0233, 0.343, 0.7988], ["O", "1a", 0.1205, 0.6665, 0.5899], ["O", "1a", 0.2087, 1.0034, 0.449], ["O", "1a", 0.3004, 0.0901, 0.7909], ["O", "1a", 0.281, 0.3313, 0.2451], ["O", "1a", 0.3738, 0.4261, 0.5847], ["O", "1a", 0.4508, 0.7525, 0.4533], ["O", "1a", 0.5155, 0.0811, 0.2307], ["O", "1a", 0.5561, 0.8563, 0.7893], ["O", "1a", 0.6099, 0.17, 0.5803], ["O", "1a", 0.708, 0.5029, 0.4453], ["O", "1a", 0.7842, 0.8071, 0.2278], ["O", "1a", 0.792, 0.5972, 0.7871], ["O", "1a", 0.8611, 0.9009, 0.5745]], "relaxed_in": "r²SCAN+U (U = 1.4 eV on Ti)", "before_relaxation": {"source": "a guess, made by putting other elements into another crystal's structure, and relaxing or resizing it with learned potentials", "space_group": "P1", "cell": {"a": 7.063, "b": 7.069, "c": 8.169, "alpha": 97.38, "beta": 97.05, "gamma": 114.79}, "sites": [["K", "1a", 0, 0, 0], ["K", "1a", 0.3251, 0.6769, 0.9973], ["K", "1a", 0.6654, 0.345, 0.0177], ["Mg", "1a", 0.7558, 0.9326, 0.3733], ["Ti", "1a", 0.0013, 0.6876, 0.3713], ["Ti", "1a", 0.1936, 0.123, 0.634], ["Ti", "1a", 0.257, 0.435, 0.3806], ["Ti", "1a", 0.4488, 0.8744, 0.634], ["Ti", "1a", 0.5081, 0.1762, 0.3698], ["Ti", "1a", 0.6959, 0.624, 0.6327], ["Ti", "1a", 0.9436, 0.3699, 0.6331], ["O", "1a", 0.0308, 0.2073, 0.4477], ["O", "1a", 0.0951, 0.5172, 0.237], ["O", "1a", 0.1005, 0.279, 0.7787], ["O", "1a", 0.1821, 0.6088, 0.5788], ["O", "1a", 0.2722, 0.9498, 0.4406], ["O", "1a", 0.3494, 0.0278, 0.7769], ["O", "1a", 0.3487, 0.2795, 0.2369], ["O", "1a", 0.4319, 0.3585, 0.5788], ["O", "1a", 0.5168, 0.6956, 0.4477], ["O", "1a", 0.5853, 0.0346, 0.2219], ["O", "1a", 0.6117, 0.7897, 0.7783], ["O", "1a", 0.675, 0.1112, 0.5704], ["O", "1a", 0.7721, 0.4493, 0.4413], ["O", "1a", 0.8512, 0.7535, 0.2223], ["O", "1a", 0.8618, 0.54, 0.7767], ["O", "1a", 0.9323, 0.8542, 0.5699]]}}, "notes_on_the_results": {"notes": ["The crystal's relaxation moved far from the starting structure.", "Through its 6 O, Mg shares edges with 6 Ti, and corners with 2 Ti. Through its 6 O, each Ti shares edges with 0 to 1 Mg and 5 to 6 Ti, and corners with 0 to 2 Mg and 0 to 2 Ti (Ti–O–Ti 148 to 153°). That count leaves out K.", "The magnetic order is undecided, since the lowest states are too close to rank with confidence. The spins lie 7.1 Å or more apart and hardly couple, so they would be paramagnetic at all but the lowest temperatures.", "Occupations of the d shells' natural orbitals, out of 1 for each spin, with U = 1.4 eV on Ti: Ti5, 0.30, 0.27, 0.21, 0.20, 0.14 in both spins; Ti7, majority 0.30, 0.27, 0.24, 0.18, 0.16 and minority 0.30, 0.27, 0.19, 0.18, 0.15; Ti3, 0.29 × 2, 0.18, 0.17 × 2 in both spins; Ti6, majority 0.30, 0.29, 0.20, 0.17, 0.16 and minority 0.29, 0.28, 0.18, 0.17, 0.16. Other sites are left out.", "The electrons with a U may settle in several states, and this is the lowest that a search found in this cell.", "The band gap is indirect, from the zone-boundary point k = (0, 0, 0.5) to the zone-boundary point k = (0.5, −0.5, 0.5). Both edges of the gap belong to the majority spin. The least direct gap within one spin lies at the zone-boundary point k = (0, 0, 0.5). Here k is in the reciprocal axes of the conventional cell."]}, "run_times": {"relaxation_and_ground_state": ["The learned potential PET-MAD, first guess at the structure, which DFT may not use (27 atoms): 15 s on 4 vCPUs (AMD EPYC).", "r²SCAN+U single point, 21 runs: from 9 s (27 atoms, 48 k-points, light settings) to 5.3 min (54 atoms, 60 k-points, spin-polarised) on 16 vCPUs, summing to 34 min.", "r²SCAN+U search for the lowest filling of the orbitals, 2 runs (27 atoms, 8 k-points, spin-polarised, light settings): 2.0 to 6.3 min each on 4 vCPUs.", "r²SCAN+U relaxation, 3 runs (27 atoms): from 60 s (120 k-points, 3 steps) to 6.8 min (60 k-points, spin-polarised, 20 steps) on 16 vCPUs, summing to 8.9 min.", "r²SCAN+U single point with band energies, 2 runs (27 atoms, 120 k-points, spin-polarised): 87 s (bands at 78 k-points) and 2.7 min (bands at 202 k-points) on 16 vCPUs (AMD EPYC).", "Together these used 13 vCPU-hours."]}}